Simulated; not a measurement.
{"formula": "Li2AgBrCl2", "space_group": "Cmc2_1", "property": "Bader charges", "method": {"name": "r²SCAN, with Bader's analysis of the density", "program": "our DFT code", "known_error": "In our tests on over 100 crystals, our DFT code's and VASP's mean charges of an element differed by 0.01 e in the median, and by about 0.3 e at most, in perchlorates, where our DFT code's match a calculation with all the electrons."}, "notes": ["A Bader charge is not an oxidation state: in a salt it's usually smaller, and in an alloy it also counts how the atoms share the space.", "Our own script averages the atoms' charges, and gives any maximum of the density on a bond between two like atoms of a non-metal or metalloid to those atoms.", "The remaining notes are on the crystal's structure and ground state.", "r²SCAN puts Cu's and Ag's filled d levels too high, so such a compound's gap is typically 1 to 2 eV too narrow, and can close."], "values": {"mean_charges_e": {"Li": 0.9, "Ag": 0.55, "Br": -0.69, "Cl": -0.83}, "mean_basin_volumes_Å3": {"Li": 3.7, "Ag": 23.8, "Br": 38.7, "Cl": 35.2}}, "structure": {"cell": {"a": 12.43, "b": 7.02, "c": 6.453}, "sites": [["Li", "8b", 0.1776, 0.157, 0], ["Ag", "4a", 0, 0.3148, 0.4668], ["Br", "4a", 0, 0.3054, 0.8937], ["Cl", "8b", 0.1816, 0.1551, 0.3656]], "relaxed_in": "r²SCAN", "starting_structure": "a calculated one from the Alexandria database"}, "ground_state": {"method": "r²SCAN", "program": "our DFT code", "energy_above_hull_meV_per_atom": 35, "magnetic_order": "none"}, "run_times": {"this_property": ["Our DFT code, r²SCAN single point with Bader charges (12 atoms, 144 k-points): 33 s on 4 vCPUs (Intel Xeon)."]}}